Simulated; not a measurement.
{"formula": "EuMgCdTl", "space_group": "F-43m", "property": "Mössbauer parameters", "of": {"nucleus": "151Eu"}, "method": {"name": "r²SCAN", "program": "dft", "known_error": "In our tests its isomer shifts missed 26 measured ones by 1.3 mm/s on average, of a range of 14."}, "notes": ["The parameters are for atoms at rest. Velocities are for the γ ray of 21.54 keV. The coupling is eQVzz, for the ground level's tabulated quadrupole moment Q of +903 mb (Stone, IAEA, INDC(NDS)-0833, 2021).", "The isomer shift is against EuF₃, from the density at the nucleus by a straight line that is fitted to the measured shifts of 26 sites. It spreads the shifts of Eu(II) about half as widely again as they are measured. For Eu(III) it has held only in oxides and a fluoride. Beside Cl and Br, r²SCAN left that ion partly divalent, and its shift 4 mm/s too low. We haven't compared this nucleus's calculated couplings with measured ones.", "Spin–orbit coupling is left out, which can move the gradients at and beside Eu and Tl. In our tests it moved some heavy elements' by next to nothing, and Bi's in Bi₂Se₃ by over half.", "The gradients are those of the magnetic state, whose order, uneven filling of the orbitals or slight distortion can give a site a gradient or an asymmetry that the structure's symmetry forbids.", "In a metal, Eu that is really trivalent or of intermediate valence can come out too nearly divalent, with a shift that is several mm/s too low.", "The remaining notes are on the crystal's structure and ground state.", "r²SCAN puts Eu's filled 4f levels too high, which narrows the gap of a compound of divalent Eu or closes it, and its volume can be 5% too small.", "r²SCAN can choose the wrong magnetic order in a metal."], "caution": "Some of these results are doubtful; see the notes after them.", "values": {"sites": {"Eu": {"isomer_shift_mm_per_s": -9.0, "quadrupole_coupling_mm_per_s": 0.32, "Vzz_1e21_V_per_m2": 0.25, "asymmetry": 0, "Vzz_axis": "along ⟨111⟩ (along its bonds to Cd and Tl)"}}}, "structure": {"cell": {"a": 7.434}, "sites": [["Eu", "4a", 0, 0, 0], ["Mg", "4b", 0.5, 0.5, 0.5], ["Cd", "4c", 0.25, 0.25, 0.25], ["Tl", "4d", 0.75, 0.75, 0.75]], "relaxed_in": "r²SCAN", "starting_structure": "a calculated one from the Alexandria database"}, "ground_state": {"method": "r²SCAN", "program": "dft", "energy_above_hull_meV_per_atom": 0, "magnetic_order": "antiferromagnetic"}, "notes_on_the_results": {"notes": ["At Eu, a coarser mesh of k-points changes the quadrupole coupling by 0.03 mm/s.", "No hyperfine field is given, since in our tests at Eu and Gd its contact part was 3 to 8 times the whole measured field.", "The structure's symmetry would allow no gradient at Eu, but the magnetic order, or a distortion too slight to be shown, breaks that symmetry."]}, "run_times": {"this_property": ["r²SCAN single point with electric field gradients, 2 runs (8 atoms, spin-polarised): 13 s (864 k-points) and 68 s (2,048 k-points) on 16 vCPUs."]}}